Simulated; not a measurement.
{"material": "amorphous SiO₂/largely crystalline HfO₂ with an oxide layer of 50% Ba and 50% Bi", "family": "dipole layers between amorphous silica and largely crystalline hafnia", "design": {"dopant": "Ba", "codopant": "Bi", "share": 50}, "added_cations_1e14_per_cm2": {"Ba": 3.63, "Bi": 3.63}, "method": "Learned potentials made this structure. NEP89 quenched the two films, and PET-MAD relaxed them, and then, with every mass set to 25 u, melted the middle of the stack at 5000 K, held it at 3200 K for 4.5 ps, cooled it to 1400 K in 9 ps and then to 100 K, and relaxed it. r²SCAN at 500 eV (PAW, Γ point, dipole correction) then relaxed it for up to 12 steps, towards 0.12 eV/Å. Atoms tagged 0 stayed where the potentials put them, and those tagged 2 moved as one body. The undoped stacks' and crystalline oxides' values were calculated beforehand in the DFT code, with the same PAW files. A threshold shift is the vacuum step of a blank, which is the same stack with a layer of HfO₂, less this stack's.", "check_against_measurements": "This method missed its check: for six elements, differences between mean shifts were 0.32 V off, where 0.25 was allowed and predicting no change gives 0.44. That supports a large change's direction, and not its size. The other quantities are unchecked. No measured shift was compared for Ba. No measured shift was compared for Bi.", "limits": "There is no silicon channel, gate metal or fixed charge, and the layer was put at the interface by hand. The potentials have no explicit long-range electrostatics. PET-MAD's energies favour large dipoles more than r²SCAN's do, so it probably exaggerates differences between layers. The slab's free faces can set its gap. The melt's height is fixed by an assumed volume for each oxide, which the added thickness mostly repeats.", "note": "This is one small glass. Its step scatters from glass to glass by 0.6 to 1.2 V, depending on the layer, so only the mean of many is a prediction. A state's shares are as the DFT code divides it among the atoms, and another division would give other shares.", "zero_of_the_shifts": "The blank only adds HfO₂ to HfO₂, which should shift nothing, yet its vacuum step lies 0.26 ± 0.05 V from that of the stack with no layer, for an unknown cause. So the zero of these shifts is unsure by about that much, and those from the blank were mostly more negative than the measured ones.", "threshold_shift_of_all_cells_V": {"mean": -1.156, "standard_error": 0.077, "cells": 127, "mean_from_the_stack_with_no_layer": -0.893}, "r2SCAN": {"vacuum_step_hafnia_less_silica_eV": 0.394, "slab_gap_eV": 3.341, "highest_filled_state_shares": {"O": 0.83, "Si": 0.02, "Hf": 0.02, "Ba": 0.0, "Bi": 0.13}, "lowest_empty_state_shares": {"O": 0.64, "Si": 0.3, "Hf": 0.0, "Ba": 0.04, "Bi": 0.02}, "threshold_shift_V": -1.812, "largest_force_left_eV_per_angstrom": 0.095, "dopants": {"Ba": {"effective_coordination_number": 4.88, "oxygen_bond_angstrom": 2.695, "share_of_its_oxygens_on_Si": 0.8, "share_of_its_oxygens_on_Hf": 0.25}, "Bi": {"effective_coordination_number": 4.44, "oxygen_bond_angstrom": 2.281, "share_of_its_oxygens_on_Si": 0.53, "share_of_its_oxygens_on_Hf": 0.33}}, "Si_O_Si_bridges": 39, "oxygens_on_one_Si": 18, "O_O_bonds": 0}, "structure_from_the_learned_potentials": {"cell_angstrom": [10.5, 10.5, 30.0], "elements": "O O O O O O Si O O O O O Si Si O O Si O O Si O O Si Si O O O Si O Si Si O O O O O Si O O O Si O O Si Si Si O Si Si Si Si Si O O Si Si O O O O O Si O O Si O O O O O O O Hf O Hf Hf O Hf Hf Hf O Hf O O O O O O O Hf Hf O Hf Hf O O O O Hf O O O Hf O O O O Hf O O O O O Hf O O O Hf Hf Hf O Hf O O O Hf Hf O O O O O O O O O O Hf Hf O O O Hf O O O O Ba Bi Ba O O Ba Ba Bi O O O Bi O O Bi", "tags": "110111010000111101000011111101010110011010100010111110011111100110000001211121212222122121212111212211212112111221112111122221221122122221211122111111111111111111", "positions_angstrom": [[9.384, 4.466, 10.486], [7.976, 8.033, 16.913], [5.738, 10.232, 6.427], [9.4, 6.928, 13.016], [0.396, 8.725, 14.503], [4.052, 0.538, 11.042], [6.43, 6.566, 7.655], [4.091, 4.321, 10.099], [1.25, 0.537, 7.54], [0.655, 1.933, 5.42], [3.642, 8.702, 6.865], [6.142, 5.999, 9.177], [5.418, 5.076, 10.382], [4.443, 7.639, 10.71], [10.063, 1.308, 9.219], [4.794, 9.566, 13.243], [0.728, 7.141, 8.056], [2.214, 1.817, 9.633], [9.621, 7.134, 5.51], [8.644, 1.46, 8.394], [10.139, 5.967, 7.814], [3.02, 0.403, 5.747], [0.366, 7.66, 13.293], [7.178, 9.426, 16.822], [3.921, 9.116, 15.583], [6.997, 5.43, 16.046], [0.553, 8.579, 11.873], [5.244, 8.902, 14.677], [0.461, 9.756, 5.314], [5.239, 10.211, 11.829], [0.999, 1.764, 8.577], [6.809, 4.421, 10.882], [2.16, 6.698, 7.404], [0.931, 7.354, 9.665], [6.482, 0.669, 12.062], [4.944, 6.432, 6.941], [1.363, 0.512, 5.924], [7.814, 2.528, 9.289], [8.146, 2.589, 11.942], [7.773, 0.113, 8.168], [3.179, 0.469, 9.694], [8.379, 9.39, 5.998], [3.49, 1.496, 19.056], [7.14, 9.61, 7.055], [4.124, 10.233, 6.804], [3.674, 7.267, 7.576], [5.607, 3.025, 12.973], [10.28, 2.947, 6.404], [1.654, 8.439, 10.713], [6.949, 2.029, 12.92], [10.44, 3.099, 17.49], [8.128, 3.48, 10.604], [5.585, 7.303, 14.58], [0.056, 8.493, 7.461], [9.87, 8.713, 6.008], [4.427, 3.379, 14.073], [1.496, 6.506, 13.357], [10.463, 1.836, 18.67], [2.962, 3.696, 13.437], [3.003, 7.888, 11.416], [4.821, 4.786, 14.873], [9.252, 5.818, 6.457], [8.962, 2.128, 6.942], [5.165, 6.377, 11.396], [5.537, 6.036, 15.637], [9.746, 4.379, 5.814], [3.961, 7.389, 9.171], [6.796, 8.162, 7.718], [7.65, 5.815, 6.863], [4.055, 0.388, 8.298], [0.745, 3.134, 7.72], [2.097, 9.742, 9.852], [5.16, 6.679, 23.155], [4.286, 2.178, 15.125], [5.226, 0.283, 19.43], [3.311, 8.238, 17.268], [5.16, 2.795, 24.629], [6.854, 8.033, 20.584], [3.41, 4.091, 24.259], [1.74, 0.224, 19.183], [1.66, 2.795, 24.631], [6.912, 9.342, 24.256], [10.41, 0.312, 22.87], [6.91, 2.841, 22.674], [8.921, 3.436, 17.096], [5.163, 8.047, 24.626], [5.16, 10.487, 24.681], [10.019, 5.97, 15.755], [3.408, 2.84, 22.674], [1.692, 5.63, 19.328], [3.41, 9.341, 24.256], [3.529, 9.515, 18.96], [6.908, 4.091, 24.259], [10.385, 3.109, 20.536], [5.062, 6.819, 21.014], [4.722, 6.53, 16.966], [3.41, 0.313, 22.867], [8.233, 0.143, 17.166], [8.658, 6.677, 23.157], [10.414, 8.091, 22.67], [10.244, 9.814, 19.374], [7.546, 9.72, 19.917], [10.411, 9.339, 24.258], [1.609, 4.238, 20.827], [3.412, 5.564, 22.869], [0.187, 7.002, 18.94], [6.824, 1.651, 19.059], [1.66, 6.677, 23.154], [1.598, 1.67, 20.886], [1.014, 2.858, 16.347], [3.343, 6.978, 19.055], [8.661, 8.046, 24.627], [8.66, 10.488, 24.686], [6.907, 3.146, 20.453], [6.535, 4.296, 18.633], [3.326, 4.399, 18.926], [10.411, 2.839, 22.677], [8.677, 0.574, 19.096], [10.498, 8.158, 20.523], [3.382, 2.985, 20.495], [1.752, 9.409, 20.725], [5.162, 1.428, 23.156], [3.412, 8.09, 22.672], [1.66, 5.237, 24.682], [5.16, 5.237, 24.683], [5.04, 5.588, 19.213], [1.66, 1.427, 23.158], [8.662, 2.796, 24.631], [8.67, 4.142, 20.418], [8.796, 1.644, 20.936], [8.657, 5.237, 24.685], [6.909, 5.563, 22.869], [1.676, 6.888, 21.035], [6.914, 8.092, 22.671], [1.66, 8.045, 24.625], [6.913, 0.315, 22.868], [1.661, 10.486, 24.684], [3.447, 8.268, 20.633], [10.409, 4.091, 24.26], [0.359, 4.252, 18.608], [5.134, 4.175, 20.719], [8.701, 7.263, 21.026], [8.662, 1.428, 23.159], [10.408, 5.563, 22.871], [1.865, 7.046, 16.757], [6.634, 6.868, 19.011], [1.726, 9.819, 17.318], [8.495, 6.812, 10.641], [10.43, 8.102, 16.572], [2.159, 0.821, 15.114], [0.196, 4.102, 13.734], [5.856, 9.722, 17.774], [1.772, 4.429, 11.358], [6.546, 2.366, 16.462], [8.188, 5.604, 17.866], [7.572, 1.872, 14.339], [6.537, 9.646, 15.305], [5.146, 1.666, 21.036], [8.915, 5.058, 14.183], [5.17, 9.363, 20.842], [5.471, 8.908, 10.831], [1.659, 4.958, 15.007]]}, "structure_after_r2SCAN": {"cell_angstrom": [10.5, 10.5, 30.0], "elements": "O O O O O O Si O O O O O Si Si O O Si O O Si O O Si Si O O O Si O Si Si O O O O O Si O O O Si O O Si Si Si O Si Si Si Si Si O O Si Si O O O O O Si O O Si O O O O O O O Hf O Hf Hf O Hf Hf Hf O Hf O O O O O O O Hf Hf O Hf Hf O O O O Hf O O O Hf O O O O Hf O O O O O Hf O O O Hf Hf Hf O Hf O O O Hf Hf O O O O O O O O O O Hf Hf O O O Hf O O O O Ba Bi Ba O O Ba Ba Bi O O O Bi O O Bi", "tags": "110111010000111101000011111101010110011010100010111110011111100110000001211121212222122121212111212211212112111221112111122221221122122221211122111111111111111111", "positions_angstrom": [[9.328, 4.443, 10.508], [7.913, 7.638, 16.839], [5.738, 10.232, 6.427], [9.414, 6.716, 13.05], [0.46, 8.449, 14.534], [4.084, 0.419, 11.043], [6.43, 6.566, 7.655], [4.072, 4.27, 9.962], [1.25, 0.537, 7.54], [0.655, 1.933, 5.42], [3.642, 8.702, 6.865], [6.142, 5.999, 9.177], [5.385, 5.01, 10.322], [4.432, 7.563, 10.712], [10.06, 1.313, 9.217], [4.792, 9.32, 13.193], [0.728, 7.141, 8.056], [2.213, 1.773, 9.64], [9.621, 7.134, 5.51], [8.644, 1.46, 8.394], [10.139, 5.967, 7.814], [3.02, 0.403, 5.747], [0.39, 7.424, 13.295], [7.125, 9.032, 16.747], [3.879, 8.752, 15.505], [6.953, 5.084, 15.936], [0.545, 8.425, 11.911], [5.204, 8.569, 14.599], [0.461, 9.756, 5.314], [5.257, 10.054, 11.828], [0.999, 1.764, 8.577], [6.756, 4.36, 10.871], [2.16, 6.698, 7.404], [0.938, 7.336, 9.656], [6.546, 0.445, 12.075], [4.944, 6.432, 6.941], [1.363, 0.512, 5.924], [7.789, 2.534, 9.241], [8.099, 2.466, 11.856], [7.773, 0.113, 8.168], [3.179, 0.418, 9.708], [8.379, 9.39, 5.998], [3.454, 1.078, 19.004], [7.14, 9.61, 7.055], [4.124, 10.233, 6.804], [3.674, 7.267, 7.576], [5.552, 2.762, 12.862], [10.28, 2.947, 6.404], [1.645, 8.383, 10.741], [6.948, 1.866, 12.862], [10.372, 2.726, 17.433], [8.086, 3.443, 10.586], [5.543, 6.967, 14.453], [0.056, 8.493, 7.461], [9.87, 8.713, 6.008], [4.362, 3.055, 13.972], [1.504, 6.255, 13.296], [10.395, 1.444, 18.588], [2.919, 3.402, 13.318], [3.007, 7.847, 11.425], [4.76, 4.439, 14.807], [9.252, 5.818, 6.457], [8.962, 2.128, 6.942], [5.101, 6.267, 11.377], [5.494, 5.702, 15.524], [9.746, 4.379, 5.814], [3.961, 7.389, 9.171], [6.796, 8.162, 7.718], [7.65, 5.815, 6.863], [4.055, 0.388, 8.298], [0.745, 3.134, 7.72], [2.07, 9.711, 9.893], [5.122, 6.232, 23.094], [4.235, 1.817, 14.98], [5.209, -0.151, 19.38], [3.312, 7.851, 17.205], [5.121, 2.348, 24.567], [6.815, 7.618, 20.523], [3.372, 3.644, 24.197], [1.705, -0.199, 19.158], [1.622, 2.349, 24.57], [6.873, 8.895, 24.195], [10.372, -0.134, 22.809], [6.872, 2.395, 22.613], [8.864, 3.07, 17.018], [5.124, 7.6, 24.565], [5.122, 10.041, 24.619], [10.025, 5.592, 15.683], [3.37, 2.394, 22.612], [1.666, 5.205, 19.274], [3.372, 8.895, 24.195], [3.491, 9.104, 18.921], [6.87, 3.644, 24.197], [10.34, 2.69, 20.487], [5.03, 6.386, 20.956], [4.692, 6.209, 16.846], [3.372, -0.133, 22.805], [8.178, -0.252, 17.097], [8.62, 6.231, 23.095], [10.375, 7.645, 22.609], [10.19, 9.404, 19.342], [7.443, 9.322, 19.811], [10.372, 8.892, 24.196], [1.58, 3.801, 20.765], [3.373, 5.117, 22.808], [0.193, 6.613, 18.862], [6.782, 1.256, 18.988], [1.621, 6.231, 23.093], [1.552, 1.229, 20.817], [0.964, 2.517, 16.29], [3.314, 6.557, 18.98], [8.622, 7.6, 24.566], [8.621, 10.041, 24.624], [6.88, 2.719, 20.406], [6.51, 3.911, 18.578], [3.302, 3.975, 18.869], [10.373, 2.392, 22.615], [8.627, 0.165, 19.027], [10.464, 7.733, 20.468], [3.348, 2.555, 20.437], [1.715, 8.974, 20.677], [5.123, 0.981, 23.094], [3.373, 7.644, 22.61], [1.622, 4.79, 24.62], [5.121, 4.791, 24.622], [5.005, 5.161, 19.188], [1.622, 0.981, 23.097], [8.623, 2.35, 24.57], [8.634, 3.722, 20.409], [8.745, 1.214, 20.867], [8.618, 4.79, 24.623], [6.87, 5.117, 22.807], [1.64, 6.45, 20.973], [6.875, 7.645, 22.609], [1.621, 7.599, 24.564], [6.874, -0.131, 22.807], [1.623, 10.04, 24.622], [3.412, 7.834, 20.577], [10.371, 3.645, 24.199], [0.304, 3.863, 18.557], [5.1, 3.746, 20.674], [8.661, 6.859, 20.944], [8.624, 0.982, 23.098], [10.37, 5.117, 22.809], [1.858, 6.668, 16.666], [6.56, 6.482, 18.929], [1.678, 9.402, 17.269], [8.383, 6.801, 10.802], [10.449, 7.74, 16.574], [2.073, 0.439, 15.085], [0.173, 3.819, 13.622], [5.78, 9.312, 17.672], [1.718, 4.321, 11.334], [6.476, 2.026, 16.426], [8.113, 5.276, 17.766], [7.609, 1.8, 14.276], [6.513, 9.29, 15.219], [5.115, 1.23, 20.974], [8.89, 4.742, 14.109], [5.13, 8.928, 20.791], [5.515, 8.785, 10.8], [1.609, 4.63, 14.961]]}, "run_times": ["melt and quench of 2 cells with the learned potential PET-MAD, 64 runs (162 atoms): 2,281 to 5,493 s each on 4 vCPUs (AMD EPYC, Intel Xeon).", "r²SCAN relaxation, 128 runs (162 atoms): 98 to 1,058 s each on 16 vCPUs (AMD EPYC, Intel Xeon).", "HSE06 single point, 4 runs (162 atoms): 398 to 1,083 s each on 16 vCPUs (AMD EPYC, Intel Xeon)."]}